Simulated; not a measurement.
{"formula": "Mg2Ni6B", "space_group": "Fm-3m", "property": "plasma frequency and Fermi velocity", "method": {"name": "r²SCAN", "program": "The DFT code and BoltzTraP2 26.3.1", "known_error": "In our tests on 28 metals, its plasma frequencies missed the measured ones by 13% in the median and were mostly too high, most of all in the magnets Fe and FeSn, at 1.7 and 2.6 times the measured."}, "notes": ["BoltzTraP2 interpolated the bands from 84 irreducible k-points. The sums over the Fermi surface are at 300 K, without spin–orbit coupling. The plasma frequency is Drude's, unscreened. All electrons are taken to have one mean free path λ, which isn't calculated. Correlations that make electrons heavier are left out.", "These are the figures of the magnetic order that is given, and can change much with that order."], "caution": "The crystal's structure or ground state is in some doubt; see the notes after the results.", "structure": {"cell": {"a": 7.384}, "sites": [["Mg", "8c", 0.25, 0.25, 0.25], ["Ni", "24e", 0.2618, 0, 0], ["B", "4a", 0, 0, 0]], "relaxed_in": "r²SCAN", "starting_structure": "a calculated one from the Alexandria database"}, "values": {"plasma_frequency_eV": 2.86, "rms_fermi_velocity_1e5_m_per_s": 2.03, "resistivity_times_mean_free_path_1e-16_ohm_m2": 15.0, "spin_polarisation_of_current_percent": 2}, "ground_state": {"method": "r²SCAN", "program": "dft", "energy_above_hull_meV_per_atom": 8, "magnetic_order": "ferromagnetic", "kind_of_order_is_decided_in_this_method": false}, "notes_on_the_results": {"notes": ["The mean plasma frequency is 2.04 eV for the majority spin and 2.01 eV for the minority spin, which add in squares. In these sums the two spins have 0.09 and 0.76 states per eV and atom, with root-mean-square velocities of 4.57 and 1.50 × 10⁵ m/s. With one relaxation time, the current's spin polarisation is 2%, in favour of the majority spin.", "The remaining notes are on the crystal's structure and ground state.", "The magnetic order is undecided, since the lowest states are too close to rank with confidence. DFT often gives a metal weak moments that the real one lacks, so this one's may not be real."]}, "run_times": {"this_property": ["r²SCAN single point with band energies (9 atoms, 1,024 k-points, bands at 35 k-points, spin-polarised): 20 s on 4 vCPUs (AMD EPYC).", "r²SCAN single point with band energies, 2 runs (9 atoms, 1,024 k-points, spin-polarised): 9 s (bands at 84 k-points) and 20 s (bands at 320 k-points) on 16 vCPUs (AMD EPYC).", "BoltzTraP2, band interpolation and Boltzmann transport, 2 runs (9 atoms, 18 bands): 10 s (35 irreducible k-points) and 10 s (84 irreducible k-points) on 4 vCPUs (AMD EPYC).", "Together these used 10 vCPU-minutes."]}}